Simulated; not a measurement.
{"series": "Ti in place of In at the dislocations of InP", "what_changes": "the dislocation", "about": "These values are gathered from the members' own records, and the series may have further members that aren't given here. A pair of members is compared in the methods that have both. The methods disagree on it if two put it in opposite orders, each by more than any stated margin, and it's otherwise too close to tell if one is within that margin. Signs are counted likewise. A percentage is null where the mean size is within the margin. Agreement between methods doesn't show that they're right.", "quantities": [{"quantity": "the binding energy at the best place found, with the Fermi level at mid-gap unless a note says otherwise, in eV (positive for attraction)", "methods_and_checks": ["Plane-wave PAW DFT, on periodic arrays of dislocations 1 to 4 nm apart. r²SCAN relaxed the structures, and the other methods are single points. This kind of calculation missed its small check against measurements. In Si, r²SCAN binds neutral O 44% and neutral B 90% more strongly than measured, and neutral Au 53% more weakly, though measurements average over sites. A weaker check of sites, mostly against images of nitride alloys, passed with 9 of 10: in eight cases in GaN, AlN and diamond (four from one experiment) r²SCAN puts the solute on the observed side of the core, as its size alone would, and in GaN it picks the dislocation that gathers more Al, but not the one that gathers more Mg. Binding energies in other hosts, and the charge levels, are unchecked."], "members": [{"member": "30° Shockley partial (In core)", "note": "Its Fermi level is 65% of the way up the gap.", "r²SCAN": 0.25, "HSE06": 0.23, "dielectric-dependent r²SCAN hybrid": 0.24}, {"member": "30° Shockley partial (P core)", "r²SCAN": 0.21, "HSE06": 0.19, "dielectric-dependent r²SCAN hybrid": 0.2}, {"member": "90° Shockley partial (In core; double period)", "note": "Its charge is +1 at the core and 0 in the perfect crystal. Its Fermi level is 64% of the way up the gap. Its record lists doubts."}, {"member": "90° Shockley partial (P core; double period)", "r²SCAN": 0.22, "HSE06": 0.2, "dielectric-dependent r²SCAN hybrid": 0.2}, {"member": "perfect 60° dislocation (In core)", "note": "Its charge is +1 at the core and 0 in the perfect crystal. Its record lists doubts.", "r²SCAN": 0.57, "HSE06": 0.37}, {"member": "perfect 60° dislocation (P core)", "note": "Its Fermi level is 63% of the way up the gap.", "r²SCAN": 0.84, "HSE06": 0.83, "dielectric-dependent r²SCAN hybrid": 0.83}, {"member": "Lomer edge dislocation (In core)", "note": "Its charge is +1 at the core and 0 in the perfect crystal. Its record lists doubts.", "r²SCAN": 1.12, "HSE06": 0.96, "dielectric-dependent r²SCAN hybrid": 1.0}, {"member": "Lomer edge dislocation (P core)", "note": "Its charge is +1 at the core and 0 in the perfect crystal. Its record lists doubts."}, {"member": "perfect screw dislocation (glide set)", "r²SCAN": 0.3, "HSE06": 0.31, "dielectric-dependent r²SCAN hybrid": 0.31}]}]}